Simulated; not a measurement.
{"formula": "InAlF6", "space_group": "R-3", "property": "phonon spectrum", "method": {"name": "harmonic phonons by finite displacements in r²SCAN", "program": "The DFT code for the forces and phonopy 4.13 for the interpolation, with our own scripts for the force constants and sums", "known_error": "In our tests of r²SCAN on insulators without moments, the highest optical frequency at Γ, without any longitudinal shift, was typically 1.3% from the measured one (91 crystals) and the entropy at 298 K 1.2% (62), with nine in ten within about 6 and 4%, but one soft polar mode was 30% too low."}, "notes": ["The force constants are from frozen waves at 8 distinct wavevectors, on a superlattice that is at least 14 Å across.", "The LO–TO splitting is from Born charges and ε∞ found by perturbation theory with r²SCAN.", "The optical frequencies at Γ are without the shift of the longitudinal modes.", "The sums over the modes are given whether or not the crystal survives to each temperature, and leave out anharmonicity and thermal expansion.", "An instability between the calculated wavevectors could be missed, as could a weak one to a uniform strain.", "The Debye temperature is that of a Debye spectrum with the same mean frequency, and can lie far from the usual one, which rests on the sound waves.", "The dispersion's lines are in the reciprocal axes of the conventional cell, and run from Γ up to the wave that doubles the primitive cell. A point with * is interpolated, which is least sure for the lowest branches, and can make a real mode imaginary. At ζ = 0 the longitudinal modes have their shift for that direction.", "Wavevectors q are in the reciprocal axes of the conventional cell.", "The remaining notes are on the crystal's structure and ground state.", "The gap of a halide in r²SCAN is typically 25 to 35% too narrow, by our tests."], "structure": {"cell": {"a": 5.067, "c": 13.488}, "sites": [["In", "3a", 0, 0, 0], ["Al", "3b", 0, 0, 0.5], ["F", "18f", 0.027, 0.3944, 0.2441]], "relaxed_in": "r²SCAN", "starting_structure": "a calculated one from the Alexandria database"}, "values": {"has_imaginary_modes": false, "highest_frequency_cm-1": 725, "optical_frequencies_at_gamma_cm-1": [132, 132, 176, 176, 176, 219, 234, 234, 279, 312, 334, 334, 437, 444, 444, 446, 446, 597, 598, 598, 643], "highest_longitudinal_frequency_at_gamma_cm-1": 725, "frequencies_at_zone_boundary_cm-1": {"q = (0, 1/2, 1)": [69, 70, 106, 136, 147, 170, 184, 190, 199, 242, 253, 278, 291, 297, 339, 447, 447, 462, 491, 572, 598, 600, 609, 618], "q = (1/2, 0, 1/2)": [82, 99, 117, 136, 146, 175, 182, 198, 220, 239, 261, 283, 295, 320, 348, 401, 427, 457, 498, 501, 570, 572, 640, 707], "q = (0, 0, 3/2)": [98, 98, 125, 139, 139, 185, 186, 186, 237, 237, 247, 279, 320, 320, 327, 423, 423, 436, 501, 501, 570, 570, 643, 723]}, "dispersion_cm-1": {"(ζ, 0, 0)": {"ζ = 0": [0, 0, 0, 132, 132, 176, 176, 191, 219, 234, 269, 279, 312, 334, 334, 437, 444, 446, 446, 466, 597, 598, 643, 713], "ζ = 3/8*": [66, 92, 98, 133, 140, 173, 186, 193, 223, 235, 255, 286, 299, 319, 340, 411, 437, 456, 481, 502, 578, 588, 639, 696], "ζ = 3/4": [68, 93, 113, 142, 149, 169, 180, 194, 229, 239, 246, 279, 305, 320, 332, 424, 434, 463, 483, 500, 571, 600, 636, 693], "ζ = 9/8*": [73, 85, 109, 140, 144, 177, 183, 186, 232, 241, 241, 285, 315, 321, 327, 428, 437, 441, 476, 503, 578, 587, 640, 710], "ζ = 3/2": [69, 70, 106, 136, 147, 170, 184, 190, 199, 242, 253, 278, 291, 297, 339, 447, 447, 462, 491, 572, 598, 600, 609, 618]}, "(ζ, ζ, 0)": {"ζ = 0": [0, 0, 0, 132, 132, 176, 176, 191, 219, 234, 269, 279, 312, 334, 334, 437, 444, 446, 446, 466, 597, 598, 643, 713], "ζ = 1/6*": [51, 74, 86, 131, 135, 172, 190, 193, 221, 233, 262, 280, 304, 329, 335, 410, 435, 465, 467, 488, 578, 598, 641, 700], "ζ = 1/4": [71, 90, 108, 139, 143, 173, 181, 191, 229, 231, 255, 282, 296, 327, 329, 407, 444, 469, 484, 499, 571, 599, 636, 686], "ζ = 1/3*": [87, 91, 107, 143, 146, 171, 181, 181, 226, 238, 247, 280, 294, 317, 328, 418, 457, 474, 488, 510, 580, 602, 627, 664], "ζ = 1/2": [69, 70, 106, 136, 147, 170, 184, 190, 199, 242, 253, 278, 291, 297, 339, 447, 447, 462, 491, 572, 598, 600, 609, 618]}, "(0, 0, ζ)": {"ζ = 0": [0, 0, 0, 132, 132, 176, 176, 209, 219, 234, 234, 312, 316, 334, 334, 439, 444, 444, 446, 446, 598, 598, 643, 725], "ζ = 3/8*": [33, 33, 48, 133, 133, 177, 177, 200, 227, 235, 235, 306, 320, 332, 332, 435, 435, 439, 459, 459, 595, 595, 643, 725], "ζ = 3/4*": [64, 64, 88, 137, 137, 180, 180, 191, 237, 237, 237, 295, 324, 327, 327, 429, 429, 438, 476, 476, 586, 586, 643, 724], "ζ = 9/8*": [88, 88, 115, 140, 140, 183, 183, 187, 237, 237, 244, 284, 323, 323, 327, 425, 425, 437, 493, 493, 575, 575, 643, 723], "ζ = 3/2": [98, 98, 125, 139, 139, 185, 186, 186, 237, 237, 247, 279, 320, 320, 327, 423, 423, 436, 501, 501, 570, 570, 643, 723]}}, "density_of_states": {"bin_width_cm-1": 40, "percent_of_modes": [0, 4, 8, 9, 12, 7, 6, 10, 6, 0, 6, 9, 5, 1, 8, 5, 2, 2, 0]}, "mean_frequency_cm-1": 326, "mean_frequency_by_element_cm-1": {"In": 186, "Al": 459, "F": 328}, "debye_temperature_of_the_mean_frequency_K": 626, "widest_gap_cm-1": 53, "branch_groups": [{"branches": 11, "range_cm-1": [0, 269], "kinetic_energy_percent": {"F": 72, "In": 23}}, {"branches": 4, "range_cm-1": [277, 348], "kinetic_energy_percent": {"F": 95}}, {"branches": 9, "range_cm-1": [401, 725], "kinetic_energy_percent": {"F": 70, "Al": 27}}], "zero_point_energy_meV_per_atom": 60.7, "vibrational_free_energy_meV_per_atom": {"50 K": 61, "100 K": 59, "200 K": 49, "298 K": 31, "600 K": -62, "1000 K": -240}, "vibrational_entropy_J_per_K_mol_atoms": {"50 K": 1.4, "100 K": 5.4, "200 K": 14.0, "298 K": 21.2, "600 K": 36.5, "1000 K": 48.7}, "isochoric_heat_capacity_J_per_K_mol_atoms": {"50 K": 3.2, "100 K": 8.7, "200 K": 16.1, "298 K": 19.8, "600 K": 23.4, "1000 K": 24.4}, "isochoric_specific_heat_at_298_K_J_per_g_K": 0.619, "mean_on_site_force_constant_N_per_m": {"In": 348, "Al": 381, "F": 154}, "rms_displacement_along_one_axis_at_298_K_Å": {"In": 0.079, "Al": 0.079, "F": 0.108}, "rms_displacement_along_one_axis_at_0_K_Å": {"In": 0.035, "Al": 0.044, "F": 0.062}, "rms_displacement_by_axis_at_298_K_Å": {"In": {"c": 0.076, "perpendicular to c": 0.081}, "Al": {"c": 0.075, "perpendicular to c": 0.08}, "F": {"c": 0.11, "perpendicular to c": 0.107}}}, "ground_state": {"method": "r²SCAN", "program": "dft", "energy_above_hull_meV_per_atom": 0, "magnetic_order": "none"}, "notes_on_the_results": {"notes": ["The zone's boundary is listed only where a wave doubles the cell. The softest mode there has 52% of its kinetic energy on In, 37% on F and 11% on Al, and moves the atoms mostly perpendicular to c."]}, "run_times": {"this_property": ["r²SCAN single point, 43 runs: from 7 s (8 atoms, 128 k-points) to 20 s (16 atoms, 64 k-points) on 4 vCPUs (AMD EPYC), summing to 12 min.", "r²SCAN single point, 48 runs (32 atoms, 32 k-points): 6 to 13 s each on 16 vCPUs (AMD EPYC), summing to 8.1 min.", "r²SCAN DFPT permittivity and Born charges with their ground state (8 atoms, 98 k-points, further k-points of its own for the field's response): 6 s on 16 vCPUs (AMD EPYC).", "phonopy, phonon spectrum and thermal properties from given force constants (8 atoms): 4 s on 4 vCPUs (AMD EPYC).", "phonopy, phonon density of states from given force constants (8 atoms): 2 s on 4 vCPUs (AMD EPYC).", "phonopy, phonon dispersion from given force constants (8 atoms): 1 s on 4 vCPUs (AMD EPYC).", "Together these used 3.0 vCPU-hours."]}}